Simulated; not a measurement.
{"formula": "LuBiO3", "space_group": "R3c", "property": "elastic stiffness", "method": {"name": "r²SCAN, from the stresses under strains of about 1% with the atoms relaxed, at 0 K", "program": "dft", "known_error": "In our tests of r²SCAN on semiconductors and insulators without moments, the bulk modulus was typically 6% from the measured one (167 crystals), and the shear modulus 4%, mostly too high (57)."}, "notes": ["The constants are the independent ones, in Voigt's notation, with x along a and y in the plane of a and b.", "The first three moduli are a polycrystal's, as Hill's means of Reuss's and Voigt's bounds, and they give the sound speeds and the Debye temperature. The hydrostatic bulk modulus is a single crystal's, in the limit of zero pressure. The minimum conductivity is Cahill's estimate of what vibrations alone would carry in the same solid fully disordered, at high temperature, and isn't the crystal's.", "An elastically stable crystal can still have unstable vibrations.", "The values leave out spin–orbit coupling.", "The remaining notes are on the crystal's structure and ground state.", "With spin–orbit coupling a gap in r²SCAN is usually too narrow, so it needn't be nearer the real one than the gap without."], "caution": "The crystal's structure or ground state is in some doubt; see the notes after the results.", "values": {"bulk_modulus_GPa": 59.0, "shear_modulus_GPa": 30.9, "young_modulus_GPa": 79.0, "poisson_ratio": 0.28, "elastically_stable": true, "elastic_constants_GPa": {"C11": 131, "C12": 63.3, "C13": 20.0, "C33": 87.4, "C44": 29.9, "C14": 15.5}, "density_g_per_cm3": 9.41, "hydrostatic_bulk_modulus_GPa": 56.1, "bulk_modulus_bounds_GPa": [56.1, 61.9], "shear_modulus_bounds_GPa": [26.6, 35.3], "universal_anisotropy_index": 1.7, "bulk_over_shear_modulus": 1.91, "young_moduli_along_x_y_z_GPa": [81.4, 81.4, 83.3], "linear_compressibilities_along_x_y_z_per_TPa": [4.15, 4.15, 9.54], "longitudinal_sound_speed_km_per_s": 3.26, "transverse_sound_speed_km_per_s": 1.81, "mean_sound_speed_km_per_s": 2.02, "debye_temperature_K": 243, "minimum_lattice_thermal_conductivity_W_per_m_K": 0.62}, "structure": {"cell": {"a": 5.955, "c": 14.895}, "sites": [["Lu", "6a", 0, 0, 0], ["Bi", "6a", 0, 0, 0.2121], ["O", "18b", 0.0369, 0.4258, 0.2755]], "relaxed_in": "r²SCAN", "starting_structure": "a calculated one from the Materials Project"}, "ground_state": {"method": "r²SCAN", "program": "dft", "energy_above_hull_meV_per_atom": 42, "magnetic_order": "none"}, "notes_on_the_results": {"notes": ["The remaining notes are on the crystal's structure and ground state.", "Another structure of this formula, one built by analogy in space group C2/c, lies 11 meV per atom below the crystal.", "Without spin–orbit coupling, a wide gap in r²SCAN of an oxide of Bi is typically within about 10% of the measured edge of absorption."]}, "run_times": {"this_property": ["r²SCAN relaxation in a fixed cell for the elastic constants, 4 runs (10 atoms, 5×5×5 k-mesh): from 16 s (5 steps) to 20 s (6 steps) on 16 vCPUs, summing to 74 s.", "r²SCAN relaxation in a fixed cell for the elastic constants (10 atoms, 5×5×5 k-mesh, 1 step): 10 s on 4 vCPUs (Intel Xeon 6975P-C).", "Together these used 20 vCPU-minutes."]}}